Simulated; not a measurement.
{"material": "amorphous Ga₀.₈Si₀.₂O₀.₉₇N₀.₄₂ on 4H-SiC", "family": "amorphous insulators on GaN and silicon carbide", "design": {"channel": "4H-SiC", "host": "Ga", "guest": "Si", "share": 0.2, "nitrogen": 0.3}, "what": "one cell of amorphous Ga₀.₈Si₀.₂O₀.₉₇N₀.₄₂", "formula": "Ga42N22O52Si11", "method": "Quenched from the melt with the learned potential PET-MAD, which also gave the vibrations, and relaxed with its cell in r²SCAN (our DFT code). The gap with vibrations is from one snapshot, so its difference from the gap at rest is noisy. A gap is at Γ. It passes over one filled level for every 20 anions, and up to as many empty ones that are spread over fewer than ten atoms. The optical permittivity is from r²SCAN in VASP.", "check_against_measurements": {"summary": "Barriers for holes were compared with 18 photoemission values from three groups, mostly of simple oxides on GaN. A change of insulator within one group's values was 0.63 eV off, against 1.03 eV for predicting no change, but among the metal oxides alone it was hardly better than predicting no change. Barriers for electrons failed the same check (1.6 eV off, no better than no change), and oxynitrides, the interface's own dipole and the other properties are unchecked.", "properties": {"barrier for holes": {"bar": "missed, with an error in a change of 0.63 eV, where 0.5 was allowed and predicting no change gives 1.03", "least_change_taken_as_resolved": "0.65 eV"}}, "failed": {"barrier for electrons": "an error in a change of 1.63 eV, against a bar of 0.50 and 1.60 for predicting no change"}}, "known_limit": "Against 12 measured cases on GaN and SiC, ten of this method's conduction edges were within about 0.8 eV, as often high as low. MgO's was about 3 eV too low, and that of an oxide of Al and Ti 1.5 eV too high. So a change in the barrier for electrons between insulators was no better than predicting none.", "caveats": ["By our own rule, a cell is partly crystallised if its cations' strongest Bragg peak is over half a perfect crystal's. Glassy ones have 0.15 to 0.4 of it, and some lie between.", "The hybrid's gaps of these glasses can miss those of real films by about 2 eV either way. Silica's is 9.9 eV against a measured 8.9 (Afanas'ev and Stesmans, 2000), and MgO's barriers on GaN are 2.3 eV for holes and 0.1 for electrons, against a measured 1.2 and 2.8 (Supardan and colleagues, 2019)."], "quench_ps": 14.4, "partly_crystallised": false, "density_g_cm3": 4.217, "optical_permittivity_zz": 3.493, "gap_ev": {"r2scan": 1.938, "hse06": 2.934, "dielectric_dependent_pbe0": 3.992, "dielectric_dependent_pbe0_with_vibrations": 3.724}, "cations": {"Ga": {"anions_around": 4.071, "median_bond_angstrom": 1.902}, "Si": {"anions_around": 4.0, "median_bond_angstrom": 1.655}}, "largest_force_left_ev_angstrom": 0.046, "structure_from_learned_potential": {"lattice_angstrom": [[12.014, 0.0, 0.0], [0.0, 12.014, 0.0], [0.0, 0.0, 12.014]], "sites_fractional": [["O", 0.7, 0.0777, 0.9955], ["N", 0.1821, 0.3474, 0.3328], ["Si", 0.4529, 0.0334, 0.4084], ["O", 0.045, 0.5317, 0.2981], ["Ga", 0.376, 0.8245, 0.8226], ["Si", 0.7778, 0.4976, 0.5117], ["Si", 0.9527, 0.3555, 0.0189], ["Ga", 0.2708, 0.1978, 0.6394], ["Ga", 0.928, 0.1725, 0.2108], ["O", 0.744, 0.506, 0.646], ["O", 0.5494, 0.3634, 0.4701], ["O", 0.2371, 0.5141, 0.4743], ["Ga", 0.293, 0.0357, 0.9421], ["Ga", 0.9948, 0.503, 0.7764], ["O", 0.0612, 0.0948, 0.1635], ["Ga", 0.3136, 0.8461, 0.3374], ["O", 0.7744, 0.9703, 0.6385], ["Si", 0.5817, 0.4521, 0.3769], ["N", 0.4279, 0.8268, 0.2225], ["Ga", 0.7784, 0.1966, 0.8885], ["N", 0.0001, 0.302, 0.1446], ["O", 0.7501, 0.1331, 0.48], ["O", 0.5046, 0.1545, 0.1278], ["Ga", 0.0946, 0.8673, 0.4314], ["O", 0.694, 0.4697, 0.0185], ["O", 0.4869, 0.1307, 0.4939], ["Ga", 0.3711, 0.8439, 0.0804], ["N", 0.8622, 0.5894, 0.8433], ["N", 0.8938, 0.8468, 0.8314], ["O", 0.8547, 0.7786, 0.5901], ["O", 0.6759, 0.9065, 0.1497], ["Ga", 0.4617, 0.595, 0.7387], ["Ga", 0.521, 0.2973, 0.1833], ["O", 0.9936, 0.9644, 0.5062], ["O", 0.943, 0.4895, 0.0379], ["N", 0.1681, 0.8936, 0.2992], ["Ga", 0.9652, 0.679, 0.5569], ["Ga", 0.7308, 0.7501, 0.1699], ["O", 0.7037, 0.6839, 0.0317], ["O", 0.8065, 0.3641, 0.5171], ["N", 0.7557, 0.2164, 0.7324], ["O", 0.2989, 0.4551, 0.1681], ["Ga", 0.7811, 0.8416, 0.7244], ["O", 0.2447, 0.8845, 0.8942], ["Ga", 0.9443, 0.6491, 0.3207], ["Si", 0.7557, 0.0118, 0.1027], ["N", 0.9492, 0.3739, 0.7152], ["O", 0.2192, 0.0656, 0.5827], ["Ga", 0.2249, 0.5916, 0.8643], ["O", 0.1114, 0.7058, 0.8966], ["Ga", 0.4341, 0.2688, 0.4602], ["O", 0.682, 0.5289, 0.4257], ["Ga", 0.0904, 0.9931, 0.6285], ["O", 0.1746, 0.1313, 0.9451], ["Ga", 0.3121, 0.931, 0.5826], ["Ga", 0.9655, 0.7157, 0.8195], ["O", 0.6189, 0.2561, 0.9128], ["O", 0.3871, 0.1667, 0.726], ["O", 0.479, 0.543, 0.3568], ["O", 0.134, 0.2422, 0.7156], ["O", 0.0888, 0.3728, 0.5367], ["N", 0.3047, 0.3042, 0.5326], ["N", 0.4815, 0.3864, 0.0526], ["Ga", 0.7305, 0.0496, 0.3493], ["Ga", 0.1665, 0.6178, 0.3737], ["N", 0.3965, 0.9135, 0.454], ["N", 0.0464, 0.7144, 0.4262], ["Ga", 0.8474, 0.9136, 0.5143], ["Ga", 0.5805, 0.4018, 0.9277], ["O", 0.9382, 0.2604, 0.3428], ["N", 0.481, 0.5982, 0.1109], ["N", 0.5712, 0.5527, 0.8462], ["Ga", 0.6002, 0.4911, 0.1367], ["Si", 0.4527, 0.0528, 0.759], ["O", 0.8815, 0.5742, 0.4691], ["Ga", 0.8032, 0.348, 0.6807], ["Ga", 0.9488, 0.8301, 0.113], ["Ga", 0.0368, 0.3747, 0.2801], ["N", 0.4433, 0.0494, 0.9039], ["O", 0.0181, 0.6398, 0.6916], ["O", 0.4593, 0.5822, 0.594], ["O", 0.9709, 0.1941, 0.5799], ["Si", 0.2831, 0.3384, 0.238], ["O", 0.6674, 0.7443, 0.747], ["O", 0.5799, 0.0524, 0.7195], ["Ga", 0.3775, 0.5923, 0.471], ["Ga", 0.5501, 0.1328, 0.9755], ["O", 0.1388, 0.4867, 0.812], ["Ga", 0.1484, 0.9658, 0.1653], ["Ga", 0.5536, 0.6667, 0.9759], ["O", 0.5758, 0.0047, 0.3423], ["N", 0.7911, 0.0976, 0.2112], ["O", 0.2503, 0.7475, 0.0616], ["Si", 0.2064, 0.3784, 0.4702], ["O", 0.9238, 0.1157, 0.9035], ["N", 0.6235, 0.3944, 0.2539], ["N", 0.8814, 0.7234, 0.198], ["O", 0.1702, 0.8611, 0.5736], ["N", 0.0666, 0.888, 0.0319], ["O", 0.2625, 0.2357, 0.146], ["O", 0.8603, 0.9412, 0.0535], ["O", 0.4039, 0.3054, 0.2932], ["N", 0.2947, 0.9893, 0.0945], ["Ga", 0.8158, 0.5589, 0.9896], ["Ga", 0.9601, 0.9664, 0.8979], ["Ga", 0.5694, 0.8744, 0.2628], ["O", 0.784, 0.9113, 0.3803], ["Ga", 0.3619, 0.1055, 0.1719], ["N", 0.3881, 0.9316, 0.7168], ["O", 0.369, 0.0871, 0.3179], ["O", 0.8372, 0.3101, 0.9712], ["O", 0.4618, 0.793, 0.955], ["N", 0.3111, 0.6839, 0.358], ["O", 0.6198, 0.7268, 0.2725], ["O", 0.0577, 0.3016, 0.9453], ["Ga", 0.4521, 0.6682, 0.2541], ["Ga", 0.8699, 0.2285, 0.4728], ["O", 0.3378, 0.6756, 0.7862], ["Si", 0.3854, 0.4909, 0.068], ["Ga", 0.7181, 0.6046, 0.7686], ["Ga", 0.698, 0.1049, 0.6441], ["Ga", 0.1216, 0.2117, 0.0715], ["Ga", 0.0627, 0.1721, 0.8419], ["Si", 0.166, 0.8046, 0.9748], ["Si", 0.0356, 0.2982, 0.6367], ["O", 0.0629, 0.0223, 0.7745], ["O", 0.325, 0.5268, 0.9569]]}, "structure_after_r2scan": {"lattice_angstrom": [[11.874, 0.04, 0.005], [0.04, 12.16, 0.079], [0.005, 0.079, 11.939]], "sites_fractional": [["O", 0.7003, 0.078, 0.9948], ["N", 0.1815, 0.3461, 0.3328], ["Si", 0.4487, 0.0339, 0.4069], ["O", 0.0444, 0.5315, 0.2976], ["Ga", 0.38, 0.825, 0.8218], ["Si", 0.7773, 0.4976, 0.5128], ["Si", 0.9513, 0.3544, 0.017], ["Ga", 0.2683, 0.1956, 0.638], ["Ga", 0.9273, 0.174, 0.2107], ["O", 0.7422, 0.5065, 0.6472], ["O", 0.5513, 0.3592, 0.4726], ["O", 0.2369, 0.5119, 0.4733], ["Ga", 0.2936, 0.034, 0.9412], ["Ga", 0.994, 0.5043, 0.7757], ["O", 0.061, 0.0957, 0.1618], ["Ga", 0.3133, 0.8438, 0.3367], ["O", 0.7744, 0.9693, 0.6385], ["Si", 0.5822, 0.4479, 0.3782], ["N", 0.4307, 0.8259, 0.2241], ["Ga", 0.7791, 0.1949, 0.8883], ["N", 0.9999, 0.3022, 0.1438], ["O", 0.7484, 0.1343, 0.4803], ["O", 0.5052, 0.1572, 0.1261], ["Ga", 0.0934, 0.866, 0.4308], ["O", 0.6979, 0.4706, 0.0204], ["O", 0.4836, 0.128, 0.4939], ["Ga", 0.3749, 0.8466, 0.0813], ["N", 0.8633, 0.592, 0.8421], ["N", 0.8927, 0.8462, 0.8345], ["O", 0.8543, 0.7781, 0.5914], ["O", 0.6748, 0.9071, 0.1502], ["Ga", 0.4626, 0.5956, 0.7407], ["Ga", 0.5234, 0.2968, 0.1834], ["O", 0.9899, 0.9644, 0.5019], ["O", 0.9443, 0.4867, 0.0348], ["N", 0.1659, 0.8909, 0.2967], ["Ga", 0.9654, 0.6789, 0.5568], ["Ga", 0.7301, 0.7517, 0.1676], ["O", 0.7046, 0.6835, 0.0313], ["O", 0.8062, 0.3655, 0.518], ["N", 0.7577, 0.2148, 0.7314], ["O", 0.2977, 0.454, 0.1672], ["Ga", 0.7791, 0.8417, 0.7264], ["O", 0.2475, 0.8853, 0.8933], ["Ga", 0.9432, 0.6484, 0.3205], ["Si", 0.7553, 0.012, 0.1039], ["N", 0.9479, 0.3759, 0.7167], ["O", 0.2167, 0.0659, 0.5803], ["Ga", 0.2247, 0.5947, 0.8644], ["O", 0.113, 0.7084, 0.8987], ["Ga", 0.4344, 0.2668, 0.4608], ["O", 0.6811, 0.5271, 0.425], ["Ga", 0.0861, 0.9947, 0.6251], ["O", 0.1755, 0.1301, 0.9443], ["Ga", 0.3107, 0.9324, 0.5826], ["Ga", 0.9667, 0.7169, 0.819], ["O", 0.6171, 0.2583, 0.9109], ["O", 0.385, 0.1616, 0.7251], ["O", 0.4779, 0.5382, 0.3569], ["O", 0.1337, 0.2428, 0.7167], ["O", 0.0863, 0.3736, 0.5362], ["N", 0.3044, 0.3037, 0.5338], ["N", 0.4847, 0.3896, 0.055], ["Ga", 0.7279, 0.0516, 0.3499], ["Ga", 0.1665, 0.6167, 0.3731], ["N", 0.3949, 0.9138, 0.4529], ["N", 0.046, 0.7143, 0.4246], ["Ga", 0.8438, 0.9111, 0.5133], ["Ga", 0.5846, 0.4034, 0.9296], ["O", 0.9367, 0.2607, 0.3425], ["N", 0.4822, 0.5972, 0.1127], ["N", 0.5731, 0.5537, 0.8481], ["Ga", 0.6025, 0.4904, 0.1389], ["Si", 0.4545, 0.0507, 0.759], ["O", 0.8808, 0.5753, 0.4707], ["Ga", 0.8006, 0.3482, 0.6829], ["Ga", 0.9508, 0.8308, 0.1124], ["Ga", 0.0354, 0.3752, 0.2788], ["N", 0.4455, 0.047, 0.9045], ["O", 0.0216, 0.641, 0.6918], ["O", 0.4586, 0.5771, 0.5963], ["O", 0.9704, 0.196, 0.582], ["Si", 0.2831, 0.3376, 0.2372], ["O", 0.6649, 0.744, 0.7456], ["O", 0.5837, 0.0533, 0.7224], ["Ga", 0.378, 0.5888, 0.4714], ["Ga", 0.5498, 0.1348, 0.9734], ["O", 0.1382, 0.4891, 0.8177], ["Ga", 0.1485, 0.968, 0.164], ["Ga", 0.5534, 0.6648, 0.9763], ["O", 0.5724, 0.0074, 0.3396], ["N", 0.7904, 0.0975, 0.2115], ["O", 0.2535, 0.7504, 0.0637], ["Si", 0.2056, 0.3783, 0.47], ["O", 0.9233, 0.1135, 0.9036], ["N", 0.6261, 0.3917, 0.2556], ["N", 0.8825, 0.7224, 0.1948], ["O", 0.1681, 0.8625, 0.5741], ["N", 0.0682, 0.89, 0.0298], ["O", 0.2631, 0.2374, 0.1446], ["O", 0.8612, 0.9422, 0.056], ["O", 0.405, 0.3041, 0.2937], ["N", 0.2968, 0.99, 0.0952], ["Ga", 0.8177, 0.5618, 0.9899], ["Ga", 0.9622, 0.9656, 0.8968], ["Ga", 0.5723, 0.8734, 0.2696], ["O", 0.7759, 0.9114, 0.3803], ["Ga", 0.3622, 0.1071, 0.1699], ["N", 0.3916, 0.9316, 0.7152], ["O", 0.363, 0.0887, 0.3171], ["O", 0.8345, 0.3083, 0.971], ["O", 0.4648, 0.7925, 0.9549], ["N", 0.3121, 0.6834, 0.3589], ["O", 0.622, 0.7259, 0.2748], ["O", 0.0557, 0.2985, 0.9428], ["Ga", 0.4535, 0.6683, 0.2545], ["Ga", 0.8681, 0.2303, 0.4737], ["O", 0.3386, 0.6789, 0.7851], ["Si", 0.3866, 0.4923, 0.069], ["Ga", 0.7179, 0.6058, 0.7687], ["Ga", 0.7006, 0.105, 0.6433], ["Ga", 0.1219, 0.2125, 0.0697], ["Ga", 0.0618, 0.1703, 0.8416], ["Si", 0.1686, 0.8062, 0.975], ["Si", 0.034, 0.2998, 0.6379], ["O", 0.0624, 0.0224, 0.7727], ["O", 0.3287, 0.5305, 0.9556]]}, "run_times": ["r²SCAN and HSE06 on the channel's crystal in our DFT code (8 atoms): 8 s on 16 vCPUs (Intel Xeon).", "melt, quench and vibrations of the glass with PET-MAD, 6 runs (127 atoms): 2,746 to 3,170 s each on 4 vCPUs (AMD EPYC).", "r²SCAN relaxation of the glass in our DFT code, 6 runs (127 atoms): 212 to 664 s each on 16 vCPUs (Intel Xeon).", "levels of the glass in our DFT code, once with HSE06 and twice with dielectric-dependent PBE0, 6 runs (127 atoms): 625 to 911 s each on 16 vCPUs (Intel Xeon).", "melt and quench of the insulator on the channel with PET-MAD, 10 runs (298 atoms): 1,066 to 2,750 s each on 16 vCPUs (AMD EPYC, Intel Xeon).", "r²SCAN relaxation of the stack in our DFT code, 10 runs (394 atoms): 222 to 435 s each on 16 vCPUs (Intel Xeon)."]}